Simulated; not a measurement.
{"formula": "ZnB12O14(OH)10", "space_group": "P2_1/c", "property": "relaxed structure and ground state", "method": {"name": "PBEsol", "program": "VASP 6.6.1", "in_general": "The crystal is relaxed with density functional theory in VASP, a plane-wave PAW code, using PBEsol, a GGA functional, with spin. DFT starts from a learned potential's guess (PET-MAD or PET-OMat) where that lies near the starting structure, and from the starting structure too where the guess goes far. A few collinear magnetic orders are tried wherever a moment survives, and the relaxation keeps the starting symmetry unless such an order lowers it. All this is at 0 K, for perfectly ordered crystals, without zero-point energy, spin–orbit coupling, a Hubbard U or long-range dispersion forces. VASP gives the energies, forces and stresses, and our own optimiser moves the atoms and the cell, with the stress corrected for the finite cutoff."}, "structure": {"cell": {"a": 11.466, "b": 8.588, "c": 8.665, "beta": 101.76}, "sites": [["Zn", "2a", 0, 0, 0], ["H", "4e", 0.1858, 0.1147, 0.3468], ["H", "4e", 0.2131, 0.6385, 0.5012], ["H", "4e", 0.2461, 0.598, 0.0518], ["H", "4e", 0.3265, 0.2236, 0.702], ["H", "4e", 0.4099, 0.0957, 0.9281], ["B", "4e", 0.0236, 0.25, 0.7546], ["B", "4e", 0.0851, 0.5159, 0.2041], ["B", "4e", 0.1484, 0.2034, 0.5563], ["B", "4e", 0.2809, 0.0434, 0.1337], ["B", "4e", 0.3359, 0.6094, 0.8821], ["B", "4e", 0.4673, 0.6032, 0.7014], ["O", "4e", 0.0119, 0.081, 0.7709], ["O", "4e", 0.0528, 0.2119, 0.1026], ["O", "4e", 0.0807, 0.673, 0.2189], ["O", "4e", 0.1323, 0.2006, 0.3819], ["O", "4e", 0.1607, 0.455, 0.1154], ["O", "4e", 0.1869, 0.5318, 0.52], ["O", "4e", 0.2675, 0.2171, 0.1159], ["O", "4e", 0.2704, 0.0077, 0.2971], ["O", "4e", 0.305, 0.6675, 0.0149], ["O", "4e", 0.3973, 0.0017, 0.1057], ["O", "4e", 0.4236, 0.1441, 0.8283], ["O", "4e", 0.4349, 0.834, 0.3334]], "relaxed_in": "PBEsol", "starting_structure": "a measured one from the Crystallography Open Database", "before_relaxation": {"space_group": "P2_1/c", "cell": {"a": 11.562, "b": 8.581, "c": 8.677, "beta": 102.61}, "sites": [["Zn", "2a", 0, 0, 0], ["H", "4e", 0.1726, 0.133, 0.361], ["H", "4e", 0.201, 0.619, 0.493], ["H", "4e", 0.2822, 0.594, 0.0649], ["H", "4e", 0.3103, 0.233, 0.683], ["H", "4e", 0.4172, 0.1012, 0.911], ["B", "4e", 0.0218, 0.2497, 0.7535], ["B", "4e", 0.0848, 0.5156, 0.2047], ["B", "4e", 0.147, 0.2046, 0.5599], ["B", "4e", 0.2821, 0.0395, 0.1416], ["B", "4e", 0.3512, 0.5973, 0.8976], ["B", "4e", 0.4724, 0.596, 0.7087], ["O", "4e", 0.0118, 0.0806, 0.7706], ["O", "4e", 0.0515, 0.2113, 0.1034], ["O", "4e", 0.0814, 0.6727, 0.2213], ["O", "4e", 0.1302, 0.2005, 0.3848], ["O", "4e", 0.1601, 0.4531, 0.1195], ["O", "4e", 0.1858, 0.5353, 0.5293], ["O", "4e", 0.2643, 0.2136, 0.1195], ["O", "4e", 0.2756, 0.0048, 0.3054], ["O", "4e", 0.3314, 0.6498, 0.037], ["O", "4e", 0.3965, 0.0004, 0.111], ["O", "4e", 0.4225, 0.1394, 0.8262], ["O", "4e", 0.4498, 0.8497, 0.3487]]}}, "values": {"volume_Å3_per_atom": 8.89, "density_g_per_cm3": 2.34, "formation_energy_eV_per_atom": -2.021, "band_gap_eV": 5.78, "least_direct_gap_eV": 5.78, "magnetic_order": "none"}, "measured": ["The calculation began from the structure of COD 1562654 (Yang et al., Journal of Solid State Chemistry, 2013, doi:10.1016/j.jssc.2013.02.017)."], "notes_on_the_results": {"notes": ["Relaxed ZnB₁₂O₁₄(OH)₁₀: space group P2_1/c, 94 atoms in the primitive cell, 8.89 Å³ per atom, 2.34 g/cm³", "Neighbours: Zn has 6 O (2 at 2.06 and 4 at 2.13 Å) [ZnO₆ octahedron, angles 82 to 98°]. H1 has 1 O at 1.04 Å, and faces 1 O at 1.46 Å (O–H···O 174°). H2 and H5 have 1 O at 0.99 to 1.00 Å, and face 1 O at 1.77 to 1.96 Å (O–H···O 163 to 175°). H3 and H4 have 1 O at 1.00 to 1.03 Å, and face 1 O at 1.55 to 1.73 Å (O–H···O 171 to 175°). B1, B3 and B4 have 4 O at 1.43 to 1.55 Å. B2, B5 and B6 have 3 O at 1.36 to 1.39 Å. O1 and O2 have 2 B at 1.39 to 1.47 Å (118 to 119° apart) and 1 Zn at 2.06 to 2.13 Å. O3, O5, O8, O10 and O12 have 2 B at 1.36 to 1.48 Å (120 to 122° apart). O4 and O7 have 1 H at 1.03 to 1.04 Å and 2 B at 1.48 to 1.55 Å (B–O–B 123 to 130°). O6 has 1 H at 0.99 Å, 1 B at 1.45 Å and 1 Zn at 2.13 Å (B–O–Zn 126°). O9 and O11 have 1 H at 1.00 Å and 1 B at 1.37 Å.", "The strongest bonds, judged by their lengths, form layers, and the shortest contact between those is H–O at 1.55 Å. Between atoms other than H it is O–O at 2.58 Å.", "DFT ends in this structure both from the starting structure and from a learned potential's guess.", "Formation energy: −2.021 eV per atom, from hcp Zn (space group P6_3/mmc), H₂ molecules, α-rhombohedral B (space group R-3m) and O₂ molecules.", "Magnetism: no moments survive from a start with parallel spins.", "Band gap (PBEsol): 5.78 eV, direct, at Γ. The valence bands are as high at the zone-boundary point k = (0.5, 0, 0), to within 0.01 eV. Here k is in the reciprocal axes of the conventional cell."]}, "run_times": {"this_calculation": ["The learned potential PET-MAD, first guess at the structure, which DFT may not use (94 atoms): 59 s on 4 vCPUs (AMD EPYC).", "VASP, PBEsol single point, 2 runs (94 atoms, 8 k-points, spin-polarised, light settings): 7.7 to 10 min each on 32 vCPUs (AMD EPYC).", "The learned potential PET-OMat, finite-difference Hessian to precondition DFT's relaxation, 3 runs (94 atoms): 43 to 46 s each on 4 vCPUs (AMD EPYC), summing to 2.2 min.", "VASP, PBEsol relaxation, 3 runs (94 atoms): from 33 min (30 k-points, 3 steps) to 67 min (8 k-points, 11 steps) on 32 vCPUs, summing to 2.3 h.", "VASP, PBEsol single point with band energies (94 atoms, 12 k-points, bands at 59 k-points): 40 min on 32 vCPUs (AMD EPYC).", "Together these used 105 vCPU-hours."]}}